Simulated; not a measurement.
{"formula": "AuSc3O6", "space_group": "P-1", "property": "lattice thermal conductivity", "of": {"temperature_K": 600}, "method": {"name": "the phonons' Boltzmann equation with three-phonon, four-phonon and isotope scattering, and wave-like tunnelling between branches, on forces from r²SCAN", "program": "The DFT code, phono3py 4.13 and FourPhonon 1.3, with our own scripts for the force constants", "known_error": "In our test of r²SCAN near 300 K on 7 crystals with such strongly damped phonons, it was typically a factor of 1.4 from the measured value, and mostly too low."}, "notes": ["The crystal is taken as perfectly ordered, and any mixing of its elements on one kind of site, as in a solid solution, would usually lower the conductivity, and greatly if their masses differ widely.", "The conductivity is a mean over directions, for the perfect lattice as it is at 0 K, whether or not that survives to this temperature.", "The force constants were fitted to the forces in 142 randomly displaced supercells, with Born charges found by perturbation theory with r²SCAN.", "The strongest bonds set the cubic forces' share, which says little of a loosely held atom.", "The carriers' medians are weighted by the heat that each mode carries, and that of the free path needn't be the product of the other two. These medians follow whichever modes still carry the heat, so more scattering can raise them.", "Branches are counted from the lowest at each wavevector.", "The phonons' mesh has 945 wavevectors, and a listed mode's share of the heat is that of all its equivalent wavevectors together. The modes nearest Γ also stand for the longer waves that the mesh misses, so their shares, and those of the lowest frequencies, depend on the mesh.", "Tunnelling between branches is in the conductivity, and is left out of the shares of the heat and of the medians.", "An element's sites are numbered in the order in which the structure lists them.", "Wavevectors q are in the reciprocal axes of the conventional cell.", "The values leave out spin–orbit coupling.", "The remaining notes are on the crystal's structure and ground state.", "In our tests on compounds of Rh, Ir, Pd, Pt or Au with oxygen or a halogen, the gap in r²SCAN was typically 30 to 50% narrower than HSE06's, which may itself be too wide."], "caution": "Some of these results are doubtful; see the notes after them.", "structure": {"cell": {"a": 3.272, "b": 5.285, "c": 6.785, "alpha": 88.46, "beta": 77.81, "gamma": 89}, "sites": [["Au", "1a", 0, 0, 0], ["Sc", "1b", 0, 0, 0.5], ["Sc", "2i", 0.386, 0.5292, 0.758], ["O", "2i", 0.1228, 0.1981, 0.2253], ["O", "2i", 0.1732, 0.6672, 0.1032], ["O", "2i", 0.4717, 0.2552, 0.5413]], "relaxed_in": "r²SCAN", "starting_structure": "a calculated one, made by putting other elements into a structure from the Materials Project or the Crystallography Open Database and relaxing it with the learned potential PET-OMat"}, "values": {"conductivity_W_per_m_K": 3.9, "conductivity_by_axis_W_per_m_K": {"a": 4.6, "b": 4.2, "c": 3.1}, "principal_conductivities_W_per_m_K": [2.9, 4.0, 4.8], "isotopically_pure_conductivity_W_per_m_K": 3.9, "conductivity_in_100_nm_grains_W_per_m_K": 3.2, "conductivity_by_axis_within_one_100_nm_grain_W_per_m_K": {"a": 3.6, "b": 3.4, "c": 2.6}, "frequency_below_which_heat_is_carried_in_100_nm_grains_cm-1": {"50%": 91, "90%": 379}, "percent_of_heat_by_the_lowest_three_branches_in_100_nm_grains": 65, "lattice_thermal_diffusivity_mm2_per_s": 1.2, "isochoric_heat_capacity_MJ_per_m3_K": 3.35, "heat_carriers": {"median_free_path_nm": 15, "median_speed_km_per_s": 3.4, "median_lifetime_ps": 4.5, "percent_of_heat_capacity_that_carries_half_the_heat": 0.64}, "frequency_below_which_heat_is_carried_cm-1": {"50%": 72, "90%": 336}, "percent_of_heat_by_frequency_cm-1": {"0 to 50": 27, "50 to 100": 38, "100 to 150": 11, "150 to 200": 4, "200 to 250": 4, "250 to 300": 4, "300 to 350": 3, "350 to 400": 2, "400 to 450": 2, "450 to 500": 1, "over 500": 4}, "percent_of_heat_by_branch": {"1": 21, "2": 28, "3": 23, "4": 2, "5": 2, "6": 1, "7 to 30": 22}, "modes_that_carry_the_most_heat": [{"branch": 3, "at": "q = (0, 1/9, 0)", "equivalent_wavevectors": 2, "frequency_cm-1": 56, "speed_km_per_s": 7.7, "lifetime_ps": 13, "percent_of_heat": 3.5}, {"branch": 3, "at": "q = (1/15, 0, 0)", "equivalent_wavevectors": 2, "frequency_cm-1": 45, "speed_km_per_s": 6.1, "lifetime_ps": 20, "percent_of_heat": 3.2}, {"branch": 2, "at": "q = (1/15, 0, 0)", "equivalent_wavevectors": 2, "frequency_cm-1": 25, "speed_km_per_s": 4.2, "lifetime_ps": 34, "percent_of_heat": 2.5}, {"branch": 3, "at": "q = (1/15, 0, 1/7)", "equivalent_wavevectors": 2, "frequency_cm-1": 64, "speed_km_per_s": 6.7, "lifetime_ps": 11, "percent_of_heat": 2.0}, {"branch": 1, "at": "q = (0, 1/9, 0)", "equivalent_wavevectors": 2, "frequency_cm-1": 22, "speed_km_per_s": 3.2, "lifetime_ps": 44, "percent_of_heat": 2.0}, {"branch": 2, "at": "q = (1/15, −1/9, 0)", "equivalent_wavevectors": 2, "frequency_cm-1": 42, "speed_km_per_s": 4.1, "lifetime_ps": 31, "percent_of_heat": 2.0}, {"branch": 1, "at": "q = (0, 0, 1/7)", "equivalent_wavevectors": 2, "frequency_cm-1": 26, "speed_km_per_s": 4.1, "lifetime_ps": 25, "percent_of_heat": 1.9}, {"branch": 2, "at": "q = (1/15, −1/9, 1/7)", "equivalent_wavevectors": 2, "frequency_cm-1": 50, "speed_km_per_s": 4.1, "lifetime_ps": 27, "percent_of_heat": 1.6}], "heat_capacity_weighted_anharmonic_linewidth_percent_of_frequency": 5.3, "cubic_forces_at_classical_thermal_displacements_percent_of_harmonic": 21, "four_phonon_percent_of_heat_carrying_phonons_scattering": 9, "tunnelling_percent_of_conductivity": 19}, "ground_state": {"method": "r²SCAN", "program": "dft", "energy_above_hull_meV_per_atom": 20, "magnetic_order": "none"}, "notes_on_the_results": {"notes": ["The direction of the lowest principal value lies 9° from the normal to a and b.", "The conductivity would be 9% higher without four-phonon scattering, and unchanged in the relaxation-time approximation.", "Our own correction for the longest sound waves, which phono3py's mesh samples poorly, gives 12% of the conductivity.", "The grains' walls are taken to scatter every phonon. The conductivity in grains includes 0.73 W/(m K) of tunnelling, which was calculated again with the walls' scattering added to the modes' widths. The values by axis within one grain include tunnelling.", "Tunnelling isn't calculated again for the mean values without four-phonon scattering and with one isotope of each element, but is held at 0.73 W/(m K).", "By the fitted force constants, the lowest optical mode at Γ is 130 cm⁻¹, moving the atoms mostly along a, with 50% of its kinetic energy on Sc (43% on Sc1) and 41% on Au; and the lowest mode of the waves that double the cell, at q = (0, 0, 1/2), is 75 cm⁻¹, with 79% of its kinetic energy on Au, 11% on O and 10% on Sc (10% on Sc2). A mode can be low because its atoms are heavy, so these shares needn't show which atom is held most loosely.", "At 600 K its phonons are strongly damped. Heat then also shifts their frequencies, which is left out, and can change the value by a third or more.", "A separate calculation of its harmonic spectrum, by frozen waves, found no imaginary mode at its own wavevectors."]}, "run_times": {"this_property": ["Drawing of randomly displaced supercells: 2 s on 4 vCPUs (AMD EPYC).", "r²SCAN single point, 138 runs: from 7 s (30 atoms, 2×2×2 k-mesh) to 35 s (50 atoms, 8 k-points) on 4 vCPUs, summing to 40 min.", "r²SCAN single point, 8 runs (50 atoms): from 9 s to 12 s (both of those: 12 k-points) on 16 vCPUs (AMD EPYC), summing to 83 s.", "r²SCAN DFPT permittivity and Born charges with their ground state (10 atoms, 128 k-points, further k-points of its own for the field's response): 11 s on 16 vCPUs (AMD EPYC).", "phono3py and FourPhonon, phonon Boltzmann transport with three-phonon scattering and randomly sampled four-phonon processes, after a fit of force constants to given forces (10 atoms, 945 three-phonon q-points): 9.2 min on 16 vCPUs (AMD EPYC).", "Together these used 5.6 vCPU-hours."]}}